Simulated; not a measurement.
{"formula": "Sr3Ge2", "space_group": "P4/mbm", "property": "Bader charges", "method": {"name": "r²SCAN, with Bader's analysis of the density", "program": "our DFT code", "known_error": "In our tests on over 100 crystals, our DFT code's and VASP's mean charges of an element differed by 0.01 e in the median, and by about 0.3 e at most, in perchlorates, where our DFT code's match a calculation with all the electrons."}, "notes": ["Sites are numbered by element in the order of the structure's list, and are given only where an element's atoms differ by 0.05 e or more.", "A Bader charge is not an oxidation state: in a salt it's usually smaller, and in an alloy it also counts how the atoms share the space.", "Our own script averages the atoms' charges, and gives any maximum of the density on a bond between two like atoms of a non-metal or metalloid to those atoms."], "caution": "Some of these results are doubtful; see the notes after them.", "values": {"mean_charges_e": null}, "structure": {"cell": {"a": 8.199, "c": 4.806}, "sites": [["Sr", "2a", 0, 0, 0], ["Sr", "4h", 0.1694, 0.6694, 0.5], ["Ge", "4g", 0.3898, 0.8898, 0]], "relaxed_in": "r²SCAN", "starting_structure": "a calculated one from the Alexandria database"}, "ground_state": {"method": "r²SCAN", "program": "our DFT code", "energy_above_hull_meV_per_atom": 90, "magnetic_order": "ferrimagnetic", "kind_of_order_is_decided_in_this_method": false}, "notes_on_the_results": {"notes": ["A run for this analysis departs from the ground state's: a moment differs by 0.25 μB. So one of the two isn't converged, or they are in different states. For that reason its figures, which follow, don't count as the crystal's values.", "Bader charges, in e, as each element's mean: Sr +1.13 and Ge −1.70.", "Where an element's atoms differ, their charges by site are: Sr1 +0.83 and Sr2 +1.28.", "The atoms' regions have mean volumes, in Å³, of: Sr 25.6 and Ge 42.3.", "The remaining notes are on the crystal's structure and ground state.", "The magnetic order is undecided, since a rougher run with opposed spins, which are slight within the atomic spheres, ended near or below parallel spins and wasn't followed up. DFT often gives a metal weak moments that the real one lacks, so this one's may not be real."]}, "run_times": {"this_property": ["Our DFT code, r²SCAN single point with Bader charges, 2 runs (10 atoms, 252 k-points, spin-polarised): 37 to 40 s each on 16 vCPUs (AMD EPYC)."]}}